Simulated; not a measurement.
{"formula": "LaIr2Ge", "space_group": "I4_1/amd", "property": "relaxed structure and formation energy", "method": {"name": "r²SCAN", "program": "our DFT code", "known_error": "On alloys and other crystals with few anions or none in our tests, it missed measured formation enthalpies by 0.05 eV per atom and volumes by 1.5% on average. Its competing phases and elements may have used any of our builds. Put on one zero, their energies agreed within 0.13 meV per atom in nine of ten, but about one magnetic run in fifty ended in another state."}, "notes": ["A learned potential took the relaxation's first steps, and DFT finished it. No distortion of lower symmetry was looked for, except any that an order of spins or orbitals brings, so the crystal may be unstable against one.", "The values with spin–orbit coupling rest on a further run, with no atom moved. All the others leave it out. In our tests on six compounds, our DFT code and VASP differed by 0.01 eV per atom on average in the coupling's effect on the formation energy.", "The hull is built from a list of measured and predicted phases of these elements, in the same method. Most of those were relaxed by a learned potential and then loosely by DFT, which in a few left the potential's cell as it was.", "In our tests the cohesive energies of 22 transition metals missed by 0.4 eV per atom on average, and a compound carries its elements' errors in proportion.", "The states at the Fermi level are averaged over about 0.1 eV.", "A label such as Ir1 counts that element's sites, in the structure's order.", "The formation energy is relative to double hcp La, fcc Ir and diamond Ge.", "Our list of phases has no other structure of this formula, so none was compared."], "structure": {"origin_choice": 2, "cell": {"a": 4.193, "c": 36.044}, "sites": [["La", "8e", 0, 0.25, 0.0498], ["Ir", "4a", 0, 0.75, 0.125], ["Ir", "4b", 0, 0.25, 0.375], ["Ir", "8e", 0, 0.25, 0.2305], ["Ge", "8e", 0, 0.25, 0.1618]], "relaxed_in": "r²SCAN", "before_relaxation": {"source": "a calculated one, made by putting other elements into a structure from the Materials Project or the Crystallography Open Database and relaxing it with the learned potential PET-OMat", "space_group": "I4_1/amd", "origin_choice": 2, "cell": {"a": 4.205, "c": 36.406}, "sites": [["La", "8e", 0, 0.25, 0.0498], ["Ir", "4a", 0, 0.75, 0.125], ["Ir", "4b", 0, 0.25, 0.375], ["Ir", "8e", 0, 0.25, 0.2301], ["Ge", "8e", 0, 0.25, 0.1621]]}}, "values": {"formation_energy_eV_per_atom": -0.871, "energy_above_hull_meV_per_atom": 0, "cohesive_energy_eV_per_atom": 6.39, "band_gap_eV": 0.0, "states_at_fermi_level_per_eV_per_atom": 0.3, "unenhanced_sommerfeld_coefficient_mJ_per_K2_per_mol_of_atoms": 0.7, "density_g_per_cm3": 12.49, "volume_Å3_per_atom": 19.8, "magnetic_order": "none", "formation_energy_with_spin_orbit_eV_per_atom": -0.853, "band_gap_with_spin_orbit_eV": 0.0, "states_at_fermi_level_with_spin_orbit_per_eV_per_atom": 0.33, "dimensions_of_bonding": 3, "is_polar": false, "nearest_neighbours_Å": {"Ir–Ge": 2.48, "La–Ir": 3.16}, "neighbours": {"La": "10 Ir (4 at 3.16, 2 at 3.26 and 4 at 3.43 Å) and 4 Ge at 3.27 Å", "Ir1": "4 Ge at 2.48 Å, 4 Ir at 2.96 Å and 4 La at 3.43 Å", "Ir2": "4 Ge at 2.48 Å, 4 Ir at 2.96 Å and 4 La at 3.43 Å", "Ir3": "1 Ge at 2.48 Å, 2 Ir at 2.52 Å and 6 La (4 at 3.16 and 2 at 3.26 Å)", "Ge": "5 Ir at 2.48 Å and 4 La at 3.27 Å"}, "shortest_distances_of_other_pairs_Å": {"Ge–Ge": 3.98}, "lowest_mixture_of_other_formulas": [{"formula": "LaIr2Ge2", "space_group": "P4/nmm", "share_of_atoms": 0.625, "formation_energy_eV_per_atom": -0.869, "structure_is_from": "the Materials Project"}, {"formula": "LaIr2", "space_group": "Fd-3m", "share_of_atoms": 0.375, "formation_energy_eV_per_atom": -0.781, "structure_is_from": "the Materials Project"}], "energy_above_that_mixture_meV_per_atom": -35}, "notes_on_the_results": {"notes": ["The relaxed crystal is itself among the listed phases, one built by analogy with a form of CeIr₂Si.", "No lower state came from starting with parallel or opposed spins.", "It has no gap, as the valence and conduction bands overlap, by at least 0.57 eV.", "With spin–orbit coupling it has no gap, as the valence and conduction bands overlap by at least 0.54 eV. Without it there is none, as they overlap by at least 0.57 eV. The two overlaps come from different k-points, so a change in them needn't all be the coupling's."]}, "run_times": {"relaxation_and_ground_state": ["The learned potential PET-MAD, first guess at the structure, which DFT may not use (16 atoms): 12 s on 4 vCPUs (AMD EPYC).", "Our DFT code, r²SCAN single point, 10 runs (16 atoms): from 12 s (121 k-points, light settings) to 49 s (121 k-points, spin-polarised, light settings) on 4 vCPUs (AMD EPYC), summing to 5.1 min.", "Our DFT code, r²SCAN single point, 4 runs (spin-polarised, light settings): from 14 s (16 atoms, 121 k-points) to 63 s (32 atoms, 100 k-points) on 16 vCPUs (AMD EPYC), summing to 2.8 min.", "Our DFT code, r²SCAN relaxation (16 atoms, 243 k-points, 6 steps): 24 s on 16 vCPUs (AMD EPYC).", "Our DFT code, r²SCAN single point with band energies, 2 runs (16 atoms, 200 k-points): 19 s (bands at 84 k-points) and 35 s (bands at 221 k-points) on 16 vCPUs (AMD EPYC).", "Our DFT code, r²SCAN single point with band energies, 2 runs (16 atoms, 200 k-points): 28 s (bands at 10 k-points) and 35 s (bands at 16 k-points) on 4 vCPUs (AMD EPYC).", "Our DFT code, r²SCAN single point with density of states (16 atoms, 81 k-points, 648-point k-mesh for the density of states): 14 s on 16 vCPUs (AMD EPYC).", "Our DFT code, r²SCAN+SOC single point with density of states (16 atoms, 81 k-points, 648-point k-mesh for the density of states): 48 s on 16 vCPUs (AMD EPYC).", "Our DFT code, r²SCAN+SOC single point with band energies (16 atoms, 81 k-points, bands at 11 k-points): 22 s on 16 vCPUs (AMD EPYC).", "Together these used 1.9 vCPU-hours."]}}